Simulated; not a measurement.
{"formula": "Ag2AuBi", "space_group": "Cmcm", "property": "relaxed structure and formation energy", "method": {"name": "r²SCAN", "program": "dft", "known_error": "On compounds other than oxides and halides in our tests, it missed measured formation enthalpies by 0.06 eV per atom and volumes by 1.6% on average. Its competing phases and elements may have used any of our builds. Put on one zero, their energies agreed within 0.13 meV per atom in nine of ten, but about one magnetic run in fifty ended in another state."}, "notes": ["The values with spin–orbit coupling rest on a further run, with no atom moved. All the others leave it out. In our tests on four compounds of Pb, formation energies lay 0.12 eV per atom below measured enthalpies on average without the coupling, and 0.03 below with it.", "The hull is built from a list of measured and predicted phases of these elements, in the same method. Most of those were relaxed by a learned potential and then loosely by DFT, which in a few left the potential's cell as it was.", "In our tests the cohesive energies of 22 transition metals missed by 0.4 eV per atom on average, and a compound carries its elements' errors in proportion.", "Without spin–orbit coupling, which lowers free atoms of Tl, Pb, Bi and Po, the cohesive energy is too high.", "The states at the Fermi level are averaged over about 0.1 eV.", "The formation energy is relative to fcc Ag, fcc Au and rhombohedral Bi.", "Our list of phases has no other structure of this formula, so none was compared."], "values": {"formation_energy_eV_per_atom": 0.074, "energy_above_hull_meV_per_atom": 124, "cohesive_energy_eV_per_atom": 2.79, "band_gap_eV": 0.0, "states_at_fermi_level_per_eV_per_atom": 0.28, "unenhanced_sommerfeld_coefficient_mJ_per_K2_per_mol_of_atoms": 0.66, "density_g_per_cm3": 12.27, "volume_Å3_per_atom": 21.03, "magnetic_order": "none", "formation_energy_with_spin_orbit_eV_per_atom": 0.101, "band_gap_with_spin_orbit_eV": 0.0, "states_at_fermi_level_with_spin_orbit_per_eV_per_atom": 0.26, "dimensions_of_bonding": 3, "is_polar": false, "nearest_neighbours_Å": {"Ag–Au": 2.83, "Au–Bi": 2.94}, "neighbours": {"Ag": "3 Au (2 at 2.83 and 1 at 2.86 Å), 5 Ag (2 at 3.03, 1 at 3.11 and 2 at 3.37 Å) and 4 Bi (2 at 3.12 and 2 at 3.34 Å) [anticuboctahedron]", "Au": "6 Ag (4 at 2.83 and 2 at 2.86 Å), 3 Bi (1 at 2.94 and 2 at 3.15 Å) and 2 Au at 3.37 Å", "Bi": "3 Au (1 at 2.94 and 2 at 3.15 Å), 8 Ag (4 at 3.12 and 4 at 3.34 Å) and 2 Bi at 3.37 Å"}, "lowest_mixture_of_other_formulas": [{"formula": "Ag3Au", "space_group": "Pm-3m", "share_of_atoms": 0.4, "formation_energy_eV_per_atom": -0.059, "structure_is_from": "the Materials Project"}, {"formula": "Ag4Au3", "space_group": "Immm", "share_of_atoms": 0.35, "formation_energy_eV_per_atom": -0.074, "structure_is_from": "Alexandria"}, {"formula": "Bi", "share_of_atoms": 0.25}], "energy_above_that_mixture_meV_per_atom": 124}, "structure": {"cell": {"a": 3.369, "b": 11.188, "c": 8.927}, "sites": [["Ag", "8f", 0, 0.1381, 0.0174], ["Au", "4c", 0, 0.7219, 0.25], ["Bi", "4c", 0, 0.4594, 0.25]], "relaxed_in": "r²SCAN", "before_relaxation": {"source": "a calculated one from the Alexandria database", "space_group": "Cmcm", "cell": {"a": 3.424, "b": 11.176, "c": 9.007}, "sites": [["Ag", "8f", 0, 0.135, 0.0232], ["Au", "4c", 0, 0.7329, 0.25], ["Bi", "4c", 0, 0.465, 0.25]]}}, "notes_on_the_results": {"notes": ["DFT reaches this structure both by itself and after a learned potential has taken the relaxation's first steps. No distortion of lower symmetry was looked for, except any that an order of spins or orbitals brings, so the crystal may be unstable against one.", "No lower state came from starting with parallel spins.", "Its electrons could fill whole bands, but these overlap the next by at least 1.79 eV."]}, "run_times": {"relaxation_and_ground_state": ["The learned potential PET-MAD, first guess at the structure, which DFT may not use (8 atoms): 13 s on 4 vCPUs (Intel Xeon).", "r²SCAN single point, 6 runs (8 atoms): from 13 s (81 k-points, spin-polarised) to 24 s (192 k-points, spin-polarised, light settings) on 4 vCPUs (AMD EPYC), summing to 1.8 min.", "r²SCAN relaxation (8 atoms, 288 k-points, 7 steps): 18 s on 16 vCPUs (AMD EPYC).", "r²SCAN relaxation (8 atoms, 96 k-points, 4 steps): 24 s on 4 vCPUs (AMD EPYC).", "r²SCAN single point with band energies (8 atoms, 288 k-points, bands at 238 k-points): 12 s on 16 vCPUs (AMD EPYC).", "r²SCAN single point with density of states (8 atoms, 108 k-points, 864-point k-mesh for the density of states): 30 s on 4 vCPUs (AMD EPYC).", "r²SCAN+SOC single point with density of states (8 atoms, 108 k-points, 864-point k-mesh for the density of states): 26 s on 16 vCPUs (AMD EPYC).", "Together these used 27 vCPU-minutes."]}}